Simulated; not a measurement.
{"material": "amorphous Ta₅₈Y₃₁Hf₁₁ oxide", "nominal_atomic_percent": {"Hf": 3.51, "O": 68.1, "Ta": 18.5, "Y": 9.89}, "how_its_cells_were_made": "The learned potential PET-MAD-S 1.6 cooled 6 melts of about 99 atoms (starting temperature 4000 to 4500 K) at 89 to 99 K/ps, with its pressure corrected to DFT's, to 45% of their starting temperature, and then to 300 K in a few ps. VASP, in r²SCAN+rVV10 without spin, then relaxed each glass's atoms and volume at 0 K. Springs kept the hot anions from pairing. So fast a quench leaves more disorder than a real glass has, and the composition may really crystallise or unmix.", "cells": 6, "density": {"method": "The volume that VASP's r²SCAN+rVV10 gave after the learned potential's quench.", "known_error": "It was 4% from the measured density (root mean square) in 45 oxide glasses and dense films.", "g_per_cm3": 7.42}, "thermal_conductivity": {"method": "Calculated by the harmonic theory of Allen and Feldman, in r²SCAN+rVV10 without spin, by our plane-wave PAW DFT code. That relaxed each cell's atoms again at its volume, to 0.003 eV/Å, and found its force constants by perturbation theory, at 500 eV and Γ. They were interpolated to 4×4×4 wavevectors, with the long-ranged forces of the Born charges. A mode's diffusivity sums its couplings to the others by the heat flux, and we gave that sum's delta function a Gaussian's standard deviation of 1.1 meV, which is four spacings of the lower half of the modes. The modes have Bose–Einstein statistics, and the structure is frozen at every temperature. Anharmonicity, the long free paths of sound waves, any electrons' heat and a film's interfaces are left out.", "known_error": "It usually reads low, and it failed its check on films. For about 55 bulk oxide glasses at room temperature, it gave a median 0.8 of the measured value, and 0.65 to 1.1 for eight in ten. About a quarter of those were measured as diffusivities, which we multiplied by our own heat capacities. For 19 oxide and nitride films the median was 0.8 too, but that range was 0.5 to 1.6, and it predicted the changes between one laboratory's films no better than assuming none. In–Zn and In–Ga–Zn oxides read 0.45 to 0.75, and no oxide of Hf or Zr could be checked. Other temperatures are nearly unchecked, and the cold values can be much lower still, as Si₃N₄'s was at 100 K.", "numerical_tests": "In tests on three to fourteen oxide cells each, other k-points, a higher cutoff or HSE06 moved the value at 300 K by under 2%. Twice the atoms moved Al₂O₃'s by 2%, and SiO₂'s by −1 ± 8%. VASP's force constants, with our own sum, agreed within 3% in two cells.", "cautions": ["Some of these results are doubtful; see the notes after them."], "at_300_k_w_per_m_k": 0.787, "its_standard_error_over_the_cells": 0.02, "by_cell_at_300_k_w_per_m_k": {"1": 0.766, "2": 0.757, "3": 0.747, "4": 0.839, "5": 0.791, "6": 0.824}, "thermal_diffusivity_at_300_k_mm2_per_s": 0.335, "by_temperature_w_per_m_k": {"100 K": 0.408, "150 K": 0.553, "200 K": 0.657, "250 K": 0.733, "300 K": 0.787, "400 K": 0.857, "500 K": 0.897, "600 K": 0.921}, "notes_on_the_results": {"cautions": ["In cells 2 and 5, some interpolated modes away from Γ are imaginary, and are left out.", "In cell 2, halving or doubling the Gaussian changes the value at 100 K by 11%."]}}, "minimum_thermal_conductivity": {"method": "Cahill and Pohl's formula, for comparison, with the speeds of sound from Voigt's averages of VASP's r²SCAN+rVV10 elastic constants. For those a learned potential proposed how the ions follow a strain.", "known_error": "For about 75 oxides and nitrides, the value at 300 K was a median 1.0 times the measured one, and 0.7 to 1.6 for eight in ten. Such cells' Young's moduli average about a fifth under the measured ones, so the speeds are probably a tenth low.", "longitudinal_and_transverse_speeds_km_per_s": [4.57, 2.4], "at_300_k_w_per_m_k": 0.85, "at_high_temperature_w_per_m_k": 0.93}, "thermodynamics": {"method": "Our harmonic sums over the same r²SCAN+rVV10 modes of our DFT code, at constant volume.", "known_error": "They weren't checked against measurements. They leave out anharmonicity, expansion, the glass transition and the configurational entropy.", "heat_capacity_j_per_g_k": {"100 K": 0.138, "150 K": 0.202, "200 K": 0.252, "250 K": 0.289, "300 K": 0.316, "400 K": 0.352, "500 K": 0.373, "600 K": 0.386}, "vibrational_entropy_at_300_k_j_per_k_and_mole_of_atoms": 20.6, "zero_point_energy_mev_per_atom": 68.5}, "vibrations": {"method": "Our sums over the same harmonic r²SCAN+rVV10 modes and Allen–Feldman diffusivities of our DFT code, with the cells pooled. A participation ratio is 1 where all atoms share a mode's energy equally.", "known_error": "They weren't checked against measurements. In four cells of various glasses, VASP's wavenumbers agreed within about 5 cm⁻¹ (root mean square). So small a cell describes the lowest band poorly, and overstates a localised mode's participation ratio.", "columns": ["per cent of the modes", "their mean diffusivity in mm²/s", "per cent of the conductivity at 300 K", "their mean participation ratio at Γ", "per cent of the infrared intensity at Γ, by the Born charges of every cell"], "by_wavenumber_per_cm": {"0 to 50": [2.3, 0.755, 6.9, 0.21, 0.1], "50 to 100": [8.1, 0.481, 15.3, 0.26, 1.0], "100 to 150": [9.8, 0.397, 14.9, 0.3, 2.1], "150 to 200": [9.3, 0.347, 12.1, 0.35, 4.4], "200 to 250": [9.0, 0.3, 9.7, 0.39, 6.1], "250 to 300": [8.0, 0.284, 7.8, 0.39, 10.2], "300 to 350": [7.0, 0.294, 6.7, 0.37, 11.6], "350 to 400": [6.9, 0.287, 6.0, 0.33, 8.6], "400 to 450": [6.4, 0.253, 4.6, 0.29, 7.2], "450 to 500": [5.4, 0.245, 3.5, 0.26, 7.1], "500 to 550": [4.4, 0.246, 2.6, 0.21, 8.3], "550 to 600": [4.3, 0.27, 2.5, 0.21, 8.9], "600 to 650": [4.6, 0.266, 2.4, 0.21, 7.6], "650 to 700": [3.8, 0.277, 1.8, 0.21, 6.1], "700 to 750": [2.5, 0.314, 1.2, 0.2, 3.9], "750 to 800": [2.1, 0.304, 0.9, 0.21, 2.2], "800 to 850": [2.4, 0.214, 0.6, 0.17, 1.7], "850 to 900": [1.9, 0.129, 0.3, 0.11, 1.4], "900 to 950": [1.6, 0.073, 0.1, 0.06, 1.4], "950 to 1000": [0.2, 0.053, 0.0, 0.04, 0.2]}}, "dielectric_response": {"method": "Perturbation theory in r²SCAN+rVV10 by our DFT code, on a shifted 2×2×2 mesh, with the ions' part from the harmonic modes at Γ. One soft mode can dominate that part in a cell, so these are medians over every cell.", "known_error": "These weren't themselves checked against measurements. In 356 oxide cells both constants were a median 2% above those of a method in VASP, whose static constant erred by about 25% against measured oxides. That one was 1.6 to 1.8 times too high for five of nine films with much La or Zr, and only 0.4 to 0.6 of the four highest measured constants, those of Nb₂O₅, SrTa₂O₆, LaLuO₃ and a bismuth borate.", "electronic_dielectric_constant": 4.25, "static_dielectric_constant": 22.1, "mean_born_charges_e": {"Hf": 5.21, "O": -2.44, "Ta": 5.85, "Y": 4.05}}, "run_times": ["r²SCAN+rVV10 relaxation, perturbation theory with a field and Allen–Feldman sums in our DFT code, 6 runs (97 to 101 atoms): 467 to 745 s each on 16 vCPUs (AMD EPYC)."]}